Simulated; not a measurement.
{"formula": "CaHf2Pd3", "space_group": "P4/mmm", "property": "electric field gradients and quadrupole couplings", "method": {"name": "r²SCAN", "program": "our DFT code", "known_error": "In our tests on 74 crystals, 83 quadrupole couplings of various elements lay typically 10% from the measured ones, and within 25% four times in five, though small ones can be far off."}, "notes": ["The gradients are for atoms at rest. Vzz is the tensor's principal value of largest size. A coupling is the size of eQVzz/h, for the isotope's tabulated quadrupole moment Q (Stone, IAEA, INDC(NDS)-0833, 2021). A site's number counts its element's sites in the structure's order.", "Spin–orbit coupling is left out, which can move the gradients at and beside Hf. In our tests it moved some heavy elements' by next to nothing, and Bi's in Bi₂Se₃ by over half."], "caution": "Some of these results are doubtful; see the notes after them.", "structure": {"cell": {"a": 3.369, "c": 10.428}, "sites": [["Ca", "1a", 0, 0, 0], ["Hf", "2g", 0, 0, 0.3405], ["Pd", "1d", 0.5, 0.5, 0.5], ["Pd", "2h", 0.5, 0.5, 0.2115]], "relaxed_in": "r²SCAN", "starting_structure": "a calculated one from the Alexandria database"}, "values": {"sites": {"Ca": {"Vzz_1e21_V_per_m2": -3.24, "asymmetry": 0.0, "Vzz_axis": "along c (towards a neighbouring Hf)", "isotope": "43Ca", "quadrupole_coupling_size_MHz": 3.2, "highest_NQR_line_MHz": 0.685}, "Hf": {"Vzz_1e21_V_per_m2": 6.28, "asymmetry": 0.0, "isotope": "177Hf", "quadrupole_coupling_size_MHz": 512, "highest_NQR_line_MHz": 110}, "Pd1": {"Vzz_1e21_V_per_m2": -4.38, "asymmetry": 0.0, "isotope": "105Pd", "quadrupole_coupling_size_MHz": 69.9, "highest_NQR_line_MHz": 21.0}, "Pd2": {"Vzz_1e21_V_per_m2": -5.19, "asymmetry": 0.0, "isotope": "105Pd", "quadrupole_coupling_size_MHz": 82.8, "highest_NQR_line_MHz": 24.8}}}, "ground_state": {"method": "r²SCAN", "program": "our DFT code", "energy_above_hull_meV_per_atom": 18, "magnetic_order": "none"}, "notes_on_the_results": {"notes": ["The gradient at Pd1 and Pd2 is what is left of large parts that cancel. In our repeats of gradients over 0.3 × 10²¹ V/m² that passed our other checks, our DFT code's and VASP's sizes differed by over a quarter at 3 of 36 sites of Pd and 12 of 55 of Pt.", "At Hf, Pd1 and Pd2, a coarser mesh of k-points may change the gradient by up to a quarter, or by 0.04 × 10²¹ V/m² where it is small."]}, "run_times": {"this_property": ["Our DFT code, r²SCAN single point with electric field gradients (6 atoms, 3,380 k-points): 15 s on 16 vCPUs (AMD EPYC).", "Our DFT code, r²SCAN single point with electric field gradients (6 atoms, 1,536 k-points): 16 s on 4 vCPUs (AMD EPYC).", "Together these used 5.1 vCPU-minutes."]}}